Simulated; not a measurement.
{"formula": "LaPdPt2", "space_group": "P4/mmm", "property": "orbital make-up of the electronic states", "method": {"name": "r²SCAN, with Löwdin's projections of the states", "program": "our DFT code", "known_error": "In our tests on 61 crystals, our DFT code and VASP agreed within 0.05 eV on a centre and 1 point on a share nine times in ten, but another choice of orbitals often changes a share by 10 to 60% of itself, and typically moves a centre by 0.1 eV, or by 0.3 for an early metal's d and 0.7 for a metal's p."}, "notes": ["Our DFT code projects the states on free atoms' orbitals, made orthogonal by Löwdin's method, and our own script averages over energy, so counts and shares are approximate.", "A shell's centre is the mean energy of the middle 80% of its filled states, over all its element's atoms, and its marks are the means around their 10% and 90% points. Its count includes its share of the bonds, so a formally empty shell has one too.", "Energies are from the Fermi level, and states are counted down to −12 eV, or −17 for La 5d. A shell may have gaps between its marks, so its centre is a mean and needn't be a level. Weight in a distant band can pull a mark far out, and the centre too.", "Densities of states are of both spins, and are converged to about 5%, except beside narrow peaks and in dips. Those at the Fermi level are averaged over about 0.1 eV, so beside a steep edge they take in its tail.", "The rest of the states lies in shells that aren't named, such as most elements' outer s, or in no orbital, as between the atoms. Most metals' empty p shells aren't projected on, so their neighbours' counts and shares take in part of that weight.", "The d shell of La is wide enough to take in part of the neighbours' states, so its weight in the filled states and at the Fermi level can be too high.", "The f shell of La is empty in the free atom, so its count is mixed in from other states, and its weight in the filled states and at the Fermi level depends much on the projection.", "These states are calculated without spin–orbit coupling, which would split Pt 5d."], "caution": "The crystal's structure or ground state is in some doubt; see the notes after the results.", "values": {"filled_shells": {"La 5d": {"electrons_per_atom": 2.2, "centre_eV": -3.26, "lower_mark_eV": -4.9, "upper_mark_eV": -0.9}, "La 4f": {"electrons_per_atom": 0.3, "centre_eV": -2.39, "lower_mark_eV": -4.0, "upper_mark_eV": -1.0}, "Pd 4d": {"electrons_per_atom": 9.3, "centre_eV": -2.58, "lower_mark_eV": -4.2, "upper_mark_eV": -1.1}, "Pt 5d": {"electrons_per_atom": 9.0, "centre_eV": -2.68, "lower_mark_eV": -4.4, "upper_mark_eV": -1.0}}, "states_at_the_fermi_level_per_eV_per_atom": 0.31, "mean_states_per_eV_per_atom_in_ranges_from_the_fermi_level": {"−1.5 to 0 eV": 0.89, "−0.3 to 0 eV": 0.49, "0 to 0.3 eV": 0.27, "0 to 1.5 eV": 0.16}, "shares_at_the_fermi_level_percent": {"Pt 5d": 39, "La 5d": 21, "Pd 4d": 7, "La 4f": 2, "the rest": 31}, "states_at_the_fermi_level_per_eV_per_atom_of_its_element": {"La 5d": 0.26, "La 4f": 0.022, "Pd 4d": 0.09, "Pt 5d": 0.24}}, "structure": {"cell": {"a": 4.163, "c": 4.305}, "sites": [["La", "1a", 0, 0, 0], ["Pd", "1c", 0.5, 0.5, 0], ["Pt", "2e", 0, 0.5, 0.5]], "relaxed_in": "r²SCAN", "starting_structure": "a calculated one from the Alexandria database"}, "ground_state": {"method": "r²SCAN", "program": "our DFT code", "energy_above_hull_meV_per_atom": 85, "magnetic_order": "none"}, "notes_on_the_results": {"notes": ["Within 1.5 eV of the Fermi level the density of states, per eV and atom and averaged over about 0.1 eV, is highest (1.42) at the lower end of that range. Within 1.5 eV of the Fermi level it is lowest (0.089) at +1.05 eV.", "The remaining notes are on the crystal's structure and ground state.", "Another structure of this formula, one from Alexandria in space group R-3m, lies 82 meV per atom below the crystal."]}, "run_times": {"this_property": ["Our DFT code, r²SCAN single point with density of states (4 atoms, 648 k-points, 3,840-point k-mesh for the density of states): 28 s on 4 vCPUs (AMD EPYC)."]}}